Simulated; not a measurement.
{"formula": "MnO", "space_group": "Fm-3m", "property": "the elastic constants, and the bulk, shear and Young's moduli", "method": {"name": "small strains, starting from the crystal as relaxed in BLYP", "program": "our DFT code", "run_in": "BLYP", "as_run": ["Our DFT code strained the relaxed crystal, in BLYP."], "in_general": "The cell is strained slightly along each independent direction, its atoms are relaxed, and the elastic constants are read from the stresses, in the ground state's own method and magnetic order. The moduli are Hill's means for a dense polycrystal at 0 K. They say how a perfect crystal gives at first, and nothing of when it yields or breaks. Our DFT code, VASP or ABINIT gives the forces and stresses, and our own scripts fit the constants to them. Outside our DFT code they also relax the atoms, and they correct VASP's stress for its cutoff."}, "notes": ["Our DFT code strained the relaxed crystal, in BLYP."], "structure": {"cell": {"a": 4.485}, "sites": [["Mn", "4a", 0, 0, 0], ["O", "4b", 0.5, 0.5, 0.5]], "relaxed_in": "BLYP", "starting_structure": "a measured one from the Crystallography Open Database"}, "values": {"bulk_modulus_in_GPa": 139, "shear_modulus_in_GPa": 41, "Young's_modulus_in_GPa": 112}, "notes_on_the_results": {"notes": ["Elastic constants in GPa (atoms relaxed under strains of about 1%, averaged over magnetic domains): C₁₁ = 167, C₁₂ = 125, C₄₄ = 63.7.", "A polycrystal, by Hill's mean: bulk modulus 139 GPa, shear modulus 40.9 GPa, Young's modulus 112 GPa, Poisson's ratio 0.37."]}, "run_times": {"this_calculation": ["Our DFT code, BLYP relaxation in a fixed cell for the elastic constants, 4 runs (4 atoms, 1,323 k-points, spin-polarised, 1 step): 3 to 6 s each on 16 vCPUs (Intel Xeon), summing to 16 s.", "Our DFT code, BLYP relaxation in a fixed cell for the elastic constants (4 atoms, 1,323 k-points, spin-polarised, 1 step): 3 s on 4 vCPUs (Intel Xeon).", "Together these used 4.5 vCPU-minutes."]}}